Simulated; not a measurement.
{"formula": "Ca3GdTi4O12", "space_group": "Pm", "property": "electric field gradients and quadrupole couplings", "method": {"name": "r²SCAN+U (U = 1.4 eV on Ti)", "program": "dft", "known_error": "In our tests on 74 crystals, none a known magnet or with a U, 83 quadrupole couplings lay typically 10% from the measured ones, but small ones can be far off, and in four salts with nearly degenerate d orbitals Fe's Mössbauer splittings were mostly 1.6 to 3 times too large."}, "notes": ["The gradients are for atoms at rest. Vzz is the tensor's principal value of largest size. A coupling is the size of eQVzz/h, for the isotope's tabulated quadrupole moment Q (Stone, IAEA, INDC(NDS)-0833, 2021). A site's number counts its element's sites in the structure's order.", "Spin–orbit coupling is left out, which can move the gradients at and beside Gd. In our tests it moved some heavy elements' by next to nothing, and Bi's in Bi₂Se₃ by over half.", "The gradient at Gd is less sure than the known error says: in our tests on three metals, Gd's was 0.4 to 1.6 times the measured one.", "The gradients are those of the magnetic state, whose order, uneven filling of the orbitals or slight distortion can give a site a gradient or an asymmetry that the structure's symmetry forbids. Where it makes a site's atoms differ, the largest is given. An NQR line leaves out the hyperfine field of that order, which would split it.", "The remaining notes are on the crystal's structure and ground state.", "r²SCAN+U can choose the wrong magnetic order, or give one to a crystal that really has none."], "caution": "Some of these results are doubtful; see the notes after them.", "values": {"sites": {"Ca1": {"Vzz_1e21_V_per_m2": -1.91, "asymmetry": 0.45, "isotope": "43Ca", "quadrupole_coupling_size_MHz": 1.88, "highest_NQR_line_MHz": 0.395}, "Ca2": {"Vzz_1e21_V_per_m2": -2.5, "asymmetry": 0.23, "isotope": "43Ca", "quadrupole_coupling_size_MHz": 2.47, "highest_NQR_line_MHz": 0.526}, "Ca3": {"Vzz_1e21_V_per_m2": -2.3, "asymmetry": 0.27, "isotope": "43Ca", "quadrupole_coupling_size_MHz": 2.27, "highest_NQR_line_MHz": 0.482}, "Gd": {"Vzz_1e21_V_per_m2": -10.2, "asymmetry": 0.43, "isotope": "155Gd", "quadrupole_coupling_size_MHz": 312, "highest_NQR_line_MHz": 161}, "Ti1": {"Vzz_1e21_V_per_m2": -0.89, "asymmetry": 0.99, "isotope": "49Ti", "quadrupole_coupling_size_MHz": 5.29, "highest_NQR_line_MHz": 1.01}, "Ti2": {"Vzz_1e21_V_per_m2": -1.87, "asymmetry": 0.3, "Vzz_axis": "at 44° to its shortest bond (to O)", "isotope": "49Ti", "quadrupole_coupling_size_MHz": 11.2, "highest_NQR_line_MHz": 2.38}, "O1": {"Vzz_1e21_V_per_m2": 1.48, "asymmetry": 0.67, "isotope": "17O", "quadrupole_coupling_size_MHz": 0.914, "highest_NQR_line_MHz": 0.256}, "O2": {"Vzz_1e21_V_per_m2": 1.39, "asymmetry": 0.32, "isotope": "17O", "quadrupole_coupling_size_MHz": 0.859, "highest_NQR_line_MHz": 0.253}, "O3": {"Vzz_1e21_V_per_m2": -1.73, "asymmetry": 0.73, "isotope": "17O", "quadrupole_coupling_size_MHz": 1.07, "highest_NQR_line_MHz": 0.295}, "O4": {"Vzz_1e21_V_per_m2": 1.55, "asymmetry": 0.82, "isotope": "17O", "quadrupole_coupling_size_MHz": 0.957, "highest_NQR_line_MHz": 0.261}, "O5": {"Vzz_1e21_V_per_m2": -2.05, "asymmetry": 0.36, "isotope": "17O", "quadrupole_coupling_size_MHz": 1.27, "highest_NQR_line_MHz": 0.372}, "O6": {"Vzz_1e21_V_per_m2": -1.5, "asymmetry": 0.97, "isotope": "17O", "quadrupole_coupling_size_MHz": 0.929, "highest_NQR_line_MHz": 0.247}, "O7": {"Vzz_1e21_V_per_m2": -2.26, "asymmetry": 0.29, "isotope": "17O", "quadrupole_coupling_size_MHz": 1.4, "highest_NQR_line_MHz": 0.412}, "O8": {"Vzz_1e21_V_per_m2": 1.57, "asymmetry": 0.53, "isotope": "17O", "quadrupole_coupling_size_MHz": 0.97, "highest_NQR_line_MHz": 0.277}}}, "structure": {"cell": {"a": 5.375, "b": 7.664, "c": 5.49, "beta": 90.16}, "sites": [["Ca", "1a", 0, 0, 0], ["Ca", "1a", 0.4816, 0, 0.4982], ["Ca", "1b", 0.5027, 0.5, 0.5914], ["Gd", "1b", 0.9817, 0.5, 0.0986], ["Ti", "2c", 0.4898, 0.2473, 0.0436], ["Ti", "2c", 0.9936, 0.2475, 0.5473], ["O", "1a", 0.5706, 0, 0.068], ["O", "1a", 0.9098, 0, 0.5661], ["O", "1b", 0.0741, 0.5, 0.522], ["O", "1b", 0.4035, 0.5, 0.0214], ["O", "2c", 0.1952, 0.2122, 0.2492], ["O", "2c", 0.2875, 0.2072, 0.7508], ["O", "2c", 0.703, 0.2977, 0.3318], ["O", "2c", 0.7897, 0.296, 0.8403]], "relaxed_in": "r²SCAN+U (U = 1.4 eV on Ti)", "starting_structure": "a guess, made by putting other elements into another crystal's structure, and relaxing or resizing it with learned potentials"}, "ground_state": {"method": "r²SCAN+U", "program": "dft", "energy_above_hull_meV_per_atom": 0, "magnetic_order": "ferromagnetic"}, "notes_on_the_results": {"notes": ["At Ti1, a coarser mesh of k-points changes the gradient by 10%.", "At Ti2, a coarser mesh of k-points changes the gradient by 5%.", "At Ca1, Ca2, Ca3, Gd, O1, O2, O3, O4, O5, O6, O7 and O8, a coarser mesh of k-points may change the gradient by up to a quarter, or by 0.04 × 10²¹ V/m² where it is small.", "Where the asymmetry is near 1, Vzz's sign and axis say little.", "The remaining notes are on the crystal's structure and ground state.", "The electrons with a U may settle in several states, and this is the lowest that a search found in this cell.", "The ground state's Fermi level lies about 0.6 eV above a gap of about 2.8 eV, with 1 electron between them for every 20 atoms.", "The crystal comes out as a metal with its U, which suits insulators: a U favours moments, and an order of charges or orbitals that would open a gap can be missed."]}, "run_times": {"this_property": ["r²SCAN+U single point with electric field gradients, 2 runs (20 atoms, spin-polarised): 2.1 min (392 k-points) and 6.5 min (840 k-points) on 16 vCPUs."]}}